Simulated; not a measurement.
{"formula": "SrZnSbF", "space_group": "P4/nmm", "property": "quasiparticle band gap", "method": {"name": "G₀W₀ from HSE06 with the DFT code's correction for the incomplete basis and the self-energy's off-diagonal terms, without phonons or spin–orbit coupling", "program": "The DFT code, with the basis correction and the off-diagonal terms from", "known_error": "In our tests on 8 compounds of Zn, G₀W₀ from HSE06 with the basis correction and the self-energy's diagonal alone missed 4 measured band gaps by 0.7 eV on average (by 21% in the median) and by 1.1 at worst, and was always too wide. It lay from 0.38 eV above to 1.57 eV above the 4 measured optical gaps, which excitons can lower, and differed from them by 25% in the median. Spin–orbit coupling was left out of those tests. This record also has the off-diagonal terms, which usually narrow the gaps of Zn's oxides. With them, we have no test against measurement on like compounds."}, "notes": ["Spin–orbit coupling on Sb can narrow the gap by tenths of an eV or more where its p or d states form a band edge, above all a degenerate one.", "Excitons absorb light below this gap: in our calculations on halides by 0.1 eV in a network with a narrow gap, as in PbI₂, and by 0.5 to 2.3 eV where the gap is wide or the complexes are separate, as in NaCl, LiF and Cs₂TiBr₆."], "caution": "Some of these results are doubtful; see the notes after them.", "structure": {"origin_choice": 2, "cell": {"a": 4.296, "c": 9.467}, "sites": [["Sr", "2c", 0.25, 0.25, 0.3619], ["Zn", "2a", 0.75, 0.25, 0], ["Sb", "2c", 0.25, 0.25, 0.8227], ["F", "2b", 0.75, 0.25, 0.5]], "relaxed_in": "r²SCAN", "starting_structure": "a calculated one from the Materials Project"}, "values": {"band_gap_eV": 1.01, "gap_type": "direct, or nearly so", "valence_top_at": "Γ", "conduction_bottom_at": "Γ", "least_direct_gap_eV": 1.01, "numerical_error_eV": 0.25, "quasiparticle_weight_at_valence_top": 0.79, "quasiparticle_weight_at_conduction_bottom": 0.8, "gap_between_the_same_states_in_HSE06_eV": 0.56, "gap_between_the_same_states_with_bare_exchange_eV": 4.9, "band_gap_with_spin_orbit_eV": null}, "ground_state": {"method": "r²SCAN", "program": "dft", "energy_above_hull_meV_per_atom": 0, "band_gap_eV": 0.17, "band_gap_with_spin_orbit_eV": 0.0, "magnetic_order": "none"}, "notes_on_the_results": {"notes": ["Other k-points, in another valley or along a flat band, lie so near an edge in energy that whether the gap is direct is too close to tell. Taken at face value, the valence band is 0.01 eV lower at Z than at Γ.", "On 72 k-points, with the screening and the empty bands cut off at 100 eV, G₀W₀'s gap is an unconverged 0.95 eV between the two states that form the edges with the basis correction, but before the bands mix. Extrapolating the mesh, from 36 and 72 points, changes that by +0.03 eV. The DFT code's own correction for the incomplete basis, taken from two further runs on that finer mesh, one without it and one with it and with the program's own choice of bands and screening cutoff, changes it by +0.04 eV. The self-energy's off-diagonal terms, which let the bands mix, are from one more run on that mesh, and change the gap by 0.00 eV. The numerical error is about ±0.25 eV, mostly from the basis. The basis's share of that error isn't measured for this crystal, but is taken as 40% of the correction, and at least 0.25 eV. That of the mixing isn't estimated, and is left out.", "Where HSE06 mixes Zn's filled 3d levels into the valence top, the off-diagonal terms can undo part of that and raise the top, though no second code has checked by how much.", "The weights Z, the gaps between the same states and any remark on the bands' order are for the states before they mix.", "The compact d levels of Zn converge very slowly with the basis in GW, so where they form a band edge, the gap rests on the DFT code's correction for that basis, and may be off by a few tenths of an eV. Its accuracy isn't established for Zn, where the error may be larger.", "The gap with spin–orbit coupling isn't given as a value. The coupling leaves r²SCAN with little or no gap. Adding its shifts all the same would leave 0.85 eV, which may be far out.", "The quasiparticle equation is linearised, but for the off-diagonal terms' effect, which is the difference between its roots with and without them. The weights Z are from the runs without the basis correction.", "The DFT code gives the quasiparticle levels and their correction for the basis, and our own scripts extrapolate them in k-points and interpolate them onto a denser mesh of k-points."]}, "run_times": {"this_property": ["G₀W₀@HSE06 quasiparticle energies with their ground state (8 atoms, 36 k-points, 441 bands, 100 eV screening cutoff): 60 s on 4 vCPUs (AMD EPYC).", "G₀W₀@HSE06 quasiparticle energies with their ground state (8 atoms, 72 k-points, 441 bands, 100 eV screening cutoff): 30 s on 16 vCPUs (AMD EPYC).", "r²SCAN single point with band energies, 2 runs (8 atoms, 128 k-points): 8 s (bands at 2 k-points) and 9 s (bands at 14 k-points) on 4 vCPUs (AMD EPYC).", "G₀W₀@HSE06 quasiparticle energies without the basis correction, with their ground state (8 atoms, 72 k-points, 441 bands, 100 eV screening cutoff): 3.3 min on 4 vCPUs (Intel Xeon).", "G₀W₀@HSE06 quasiparticle energies with the basis correction, with their ground state (8 atoms, 72 k-points, 272 bands, 100 eV screening cutoff): 2.6 min on 4 vCPUs (Intel Xeon).", "G₀W₀@HSE06 quasiparticle energies with the basis correction and off-diagonal terms, with their ground state (8 atoms, 72 k-points, 272 bands, 100 eV screening cutoff): 2.6 min on 4 vCPUs (Intel Xeon).", "r²SCAN+SOC single point with band energies (8 atoms, 100 k-points, with a search for the band edges over many further k-points): 26 s on 16 vCPUs (AMD EPYC).", "Together these used 54 vCPU-minutes."]}}